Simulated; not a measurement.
{"formula": "W3Te2Se4", "space_group": "P-6m2", "property": "point defect", "of": {"defect": "N on Te's site"}, "method": {"name": "HSE06 supercell at one k-point, with the atoms held where r²SCAN+rVV10 left them after a search in PBEsol, and corrected for its size", "program": "VASP 6.6.1, with our DFT code for the band gap and the permittivities, our DFT code for the step to the valence-band top, and pydefect 0.10.1 for the correction", "known_error": "Only two deep acceptors' levels were checked, which were 0.06 and 0.13 eV deeper than measured. Any check of this hybrid's levels against measurement, here or in the notes, used r²SCAN's step from the supercell's highest filled level to the valence-band top. None was repeated with the hybrid's own step, which is used here. That step is calculated in our DFT code, and is taken to be the same in VASP."}, "notes": ["Charges from +1 to −1 were calculated, in a supercell of 81 atoms whose images lie 10.1 Å apart. There, at one mean-value k-point, away from Γ, VASP relaxed eight defect structures with PBEsol, and then, with r²SCAN+rVV10, the best at each charge that the defect held. A relaxation stops, often at its first step in the second functional, once it is predicted to gain under 4 meV more in the first or 8 meV in the second, and that gain is counted. One that runs out of steps may have up to 50 meV left. The size correction (after Kumagai and Oba) uses a static permittivity of 6.0 to 16.1 by axis.", "Only the nearest neighbours are listed, so longer bonds may be left out.", "The remaining notes are on the crystal's structure and ground state.", "Without spin–orbit coupling, a narrow gap in r²SCAN+rVV10 of a compound of Sb, Te, Hg or Tl can be too wide as well as too narrow.", "With spin–orbit coupling a gap in r²SCAN+rVV10 is usually too narrow, so it needn't be nearer the real one than the gap without."], "caution": "Some of these results are doubtful; see the notes after them.", "values": {"host_band_gap_eV": 1.09, "stable_charges": [0, -1], "transition_levels": [{"charges": "0/-1", "above_valence_band_eV": null, "below_conduction_band_eV": null}]}, "structure": {"cell": {"a": 3.373, "c": 20.91}, "sites": [["W", "1a", 0, 0, 0], ["W", "2h", "1/3", "2/3", 0.3295], ["Te", "2h", "1/3", "2/3", 0.0893], ["Se", "2g", 0, 0, 0.251], ["Se", "2g", 0, 0, 0.4079]], "relaxed_in": "r²SCAN+rVV10", "starting_structure": "a calculated one from the Alexandria database"}, "ground_state": {"method": "r²SCAN+rVV10", "program": "our DFT code", "energy_above_hull_meV_per_atom": 50, "magnetic_order": "none"}, "notes_on_the_results": {"notes": ["VASP then ran HSE06 on two of the defect's structures and on the perfect cell, with the atoms held. Those are the states that were stable in r²SCAN or might become so, and the hybrid hasn't tested any other charge. The valence-band top is the perfect cell's highest level, moved by HSE06's own step from its k-point to the true top, and the gap of 1.1 eV is HSE06's by our DFT code. These values leave out spin–orbit coupling, which narrows the ground state's gap by 0.24 eV. The step from the perfect cell's highest filled level to the valence-band top is 0.22 eV, by two HSE06 runs in our DFT code on r²SCAN+rVV10's structures: the perfect supercell at its one k-point, and the crystal's own cell on a k-mesh. Having only one k-point shifts that level, usually downwards through the exact exchange, and counting the step from it cancels that error.", "A carrier that is widely spread in r²SCAN isn't shown to be localised in the hybrid. In so small a cell its exchange with itself and the size correction then make its level too deep, so that isn't settled. In our tests such acceptors came out 0.15 to 0.35 eV deeper than measured.", "As the Fermi level rises through the gap, the defect's charge goes from 0 to −1. (0/−1) isn't settled, and came out 0.61 eV above the valence-band top and 0.48 eV below the conduction-band bottom. No positive state was found to be stable in the gap.", "Counting from the valence-band top, the study from r²SCAN+rVV10's energies, in the same gap, has (0/−1) at 0.71 eV.", "At a charge of −1, it has 3 W at 2.00 Å, where Te had 3 W at 2.70 Å, and lies 0.9 Å off the site. At a charge of 0, with one unpaired electron and 68% of the atoms' spin on two W and one N, it has 3 W at 1.99 Å, where Te had 3 W at 2.70 Å, and lies 1.0 Å off the site."]}, "run_times": {"this_property": ["Our DFT code, r²SCAN single point, 2 runs (9 atoms): 12 s (98 k-points) and 16 s (242 k-points) on 4 vCPUs (AMD EPYC).", "Our DFT code, r²SCAN single point with band energies, 2 runs (9 atoms, 98 k-points): 12 s (bands at 6 k-points) and 16 s (bands at 39 k-points) on 4 vCPUs (AMD EPYC).", "Our DFT code, HSE06 single point with band energies (9 atoms, 128 k-points, bands at 3 k-points): 1.8 min on 16 vCPUs (AMD EPYC).", "Our DFT code, r²SCAN single point with band energies (9 atoms, 162 k-points, bands at 4 k-points): 12 s on 4 vCPUs (AMD EPYC).", "Our DFT code, r²SCAN DFPT Γ-point phonons, permittivity and Born charges with their ground state (9 atoms, 242 k-points, further k-points of its own for the field's response): 75 s on 16 vCPUs (AMD EPYC).", "pydefect, finite-size charge corrections, 12 runs: 2 to 5 s each on 4 vCPUs, summing to 37 s.", "Our DFT code, HSE06 single point of the perfect supercell for the step to the valence-band top (81 atoms, 1 k-point): 68 s on 16 vCPUs (Intel Xeon).", "Our DFT code, HSE06 single point with band edges for the step to the valence-band top (9 atoms, 162 k-points): 18 s on 16 vCPUs (Intel Xeon).", "Its runs, timed or not, include those on the perfect crystal, and the semilocal search for the defect's structures."]}}